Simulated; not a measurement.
{"title": "On α-AlF₃(01-12) at its sixfold site, one Al atom takes 1 en", "sort": "ligand addition", "process": "A model of a step in thermal atomic layer etching. Materials and reagents are varied systematically, so this pair needn't be a known or workable etch.", "surface": "α-AlF₃(01-12) at its sixfold site. The reacting atom is one of the top Al atoms, chosen for its bonds to F. It starts with 6 F as neighbours, of which 1 F is terminal.", "notation": "Each energy is that of its equation's right side less the left, so it's negative where energy is released. What isn't in square brackets is a gas. en is ethylenediamine.", "series": [{"series": "On fluorides and fluorinated surfaces, a metal atom takes 1 en", "what_changes": "the surface", "here": "α-AlF₃(01-12) at its sixfold site"}, {"series": "On surfaces of AlF₃, a metal atom takes 1 en", "what_changes": "the face or the site", "here": "α-AlF₃(01-12) at its sixfold site"}, {"series": "On α-AlF₃(01-12) at its sixfold site, one Al atom takes 1 of a neutral base", "what_changes": "the ligand", "here": "en"}], "method": {"slab": "The slab was cut from the crystal, at r²SCAN+rVV10's lattice, as a stoichiometric and nonpolar one whose ending the learned potential PET-MAD chose. Both its sides were relaxed in r²SCAN+rVV10 before its lowest atoms were held. For this record DFT relaxed all but the 56 held atoms of the slab's 192 (Al₄₈F₁₄₄), in a periodic cell of 13.87 by 13.87 Å at 88° (1.92 nm²) that is 30 Å high.", "dft": "Plane-wave PAW DFT in our DFT code, with a cutoff of 570 eV (around which the plane waves fade out), the Γ point alone, Gaussian smearing of 0.02 eV and a dipole correction. Each gas is one molecule in a box, at the same cutoff. Structures were converged on r²SCAN+rVV10's own forces, to 0.03 eV/Å unless a doubt says otherwise, by our optimiser, in which a learned potential only chooses the next point. Each energy is then a single point with a search for lower electronic states, magnetic ones included. The values in HSE06-D3(BJ), rev-vdW-DF2, RPBE and ωB97M-V are such single points on r²SCAN+rVV10's structures, and not those methods' own minima or saddles. RPBE has no dispersion term, so can put a state that dispersion binds, as it does a large adsorbed molecule, far too high. The values on a finer k-mesh are single points on the same structures.", "search": "Each changed surface was searched with the potential PET-MAD-S 1.6, learned from r²SCAN without spin, with D3(BJ) added, in 144 to 480 relaxations from random starts, short hot dynamics, ligands placed anew and hops of anions. Only forms in which every ligand is whole and bonded to the reacting atom, and no other metal atom has moved by over 1.6 Å, were counted. Those counts include a deeper search, from new starts and with more moves of anions, for the surface without its Al atom and 3 F. For the surface without its Al atom and 3 F, with its other metal atoms free to change sites, DFT also relaxed a form that was found from another start. The vacancy was also searched without the limit on moves. More starts were then made from these states' forms and their relatives' (with other ligands, or more or fewer, on this slab or a like one), and most were first relaxed and ranked with a second learned potential. Such a start led DFT to the given form of [the surface without its Al atom and 3 F, with its other metal atoms free to change sites]. This record's counts and times leave out that ranking, and the starts that weren't kept. Molecules' shapes and spins were searched with the learned potential OrbMol-v2. DFT relaxed the lowest one or few of each, and its own lowest is given. A lower form may exist.", "crystal": "The bulk crystal is AlF₃ in the space group R-3c, relaxed in r²SCAN+rVV10, with a 5×5×5 mesh of k-points."}, "known_errors": ["This sort of step hasn't been checked against measurements on surfaces.", "A search with twice the effort and another seed led DFT to a form of one of the changed surfaces over 0.1 eV lower in 11 of 46 repeated cases (by up to 1.33 eV). Those repeats were made without any deeper search. On halides, slabs with 1.5 to 2.1 times the atoms changed 12 cases' energies by 0.076 eV on average (2.1% of their mean size), and by at most 0.22. VASP, on the same structures and where it found the same total moments, changed 26 cases' energies by 0.035 eV on average (1.3% of their mean size), and by at most 0.18. A finer k-mesh changed 24 cases' energies by 0.007 eV on average (0.2% of their mean size), and by at most 0.08.", "With two or more ligands on the atom, one search alone can miss a far lower form. ", "Molecules and crystals passed our check of the changes between like cases, against measured or tabulated enthalpies, which include the vibrations that these energies lack. r²SCAN+rVV10's mean errors, with their shares of the enthalpies' mean size, were 0.17 eV (5%) for 19 sublimations of halides, 0.10 eV (9%) for 13 gaseous dimers and adducts, 0.31 eV (33%) for 9 gas reactions that each exchange two to four F for Cl (half of it from InF₃ alone) and 0.33 eV (35%) for 4 reactions that form gaseous acetylacetonates. In the first two groups its values mostly lie above the enthalpies. On r²SCAN+rVV10's structures the four shares were 4, 8, 50 and 52% in HSE06-D3(BJ); 11, 10, 39 and 46% in rev-vdW-DF2; 43, 42, 41 and 53% in RPBE; 4, 5, 35 and 24% in ωB97M-V.", "Energies are electronic ones, extrapolated to no smearing, with no zero-point, thermal or entropy terms and no spin–orbit coupling. They hold for this slab and coverage, and the slab's size wasn't varied for this case.", "These are differences between minima. No barrier was calculated, nor any decomposition of the ligands, and each gas is the one written molecule, though some would condense or form larger ones."], "values": [{"quantity": "energy to take up the last ligand", "definition": "[the starting surface] + en → [the surface with 1 en on its Al atom]", "eV": {"r²SCAN+rVV10": -4.0, "HSE06-D3(BJ)": -3.79, "rev-vdW-DF2": -3.64, "RPBE": -2.27, "ωB97M-V": -3.91, "r²SCAN+rVV10 on a finer k-mesh": -4.0}, "agreement": "The 4 methods with dispersion agree on the sign, and span 0.36 eV, or 9% of r²SCAN+rVV10's value. RPBE, without dispersion, has the same sign as r²SCAN+rVV10."}, {"quantity": "energy for the atom to leave with its ligands", "definition": "[the surface with 1 en on its Al atom] → [the surface without its Al atom and 3 F] + AlF₃(en)", "eV": {"r²SCAN+rVV10": 7.57, "HSE06-D3(BJ)": 7.0, "rev-vdW-DF2": 6.5, "RPBE": 4.05, "ωB97M-V": 7.33, "r²SCAN+rVV10 on a finer k-mesh": 7.57}, "agreement": "The 4 methods with dispersion agree on the sign, and span 1.07 eV, or 14% of r²SCAN+rVV10's value. RPBE, without dispersion, has the same sign as r²SCAN+rVV10."}, {"quantity": "energy for the atom to leave as its plain halide", "definition": "[the starting surface] → [the surface without its Al atom and 3 F] + AlF₃", "eV": {"r²SCAN+rVV10": 5.76, "HSE06-D3(BJ)": 5.3, "rev-vdW-DF2": 4.82, "RPBE": 3.32, "ωB97M-V": 5.52, "r²SCAN+rVV10 on a finer k-mesh": 5.76}, "agreement": "The 4 methods with dispersion agree on the sign, and span 0.94 eV, or 16% of r²SCAN+rVV10's value. RPBE, without dispersion, has the same sign as r²SCAN+rVV10."}, {"quantity": "energy of the whole removal from this site", "definition": "[the starting surface] + en → [the surface without its Al atom and 3 F] + AlF₃(en)", "eV": {"r²SCAN+rVV10": 3.57, "HSE06-D3(BJ)": 3.21, "rev-vdW-DF2": 2.86, "RPBE": 1.79, "ωB97M-V": 3.42, "r²SCAN+rVV10 on a finer k-mesh": 3.57}, "agreement": "The 4 methods with dispersion agree on the sign, and span 0.71 eV, or 20% of r²SCAN+rVV10's value. RPBE, without dispersion, has the same sign as r²SCAN+rVV10."}, {"quantity": "energy of the vacancy's healing", "definition": "[the surface without its Al atom and 3 F] → [the surface without its Al atom and 3 F, with its other metal atoms free to change sites]", "eV": {"r²SCAN+rVV10": -0.78, "HSE06-D3(BJ)": -0.61, "rev-vdW-DF2": -0.77, "RPBE": -0.86, "ωB97M-V": -0.8, "r²SCAN+rVV10 on a finer k-mesh": -0.78}, "agreement": "The 4 methods with dispersion agree on the sign, and span 0.19 eV, or 24% of r²SCAN+rVV10's value. RPBE, without dispersion, has the same sign as r²SCAN+rVV10."}, {"quantity": "energy of the whole removal from the bulk crystal", "definition": "[one Al atom's share of the bulk crystal] + en → AlF₃(en)", "eV": {"r²SCAN+rVV10": 1.24, "HSE06-D3(BJ)": 1.05, "rev-vdW-DF2": 0.88, "RPBE": 0.28, "ωB97M-V": 1.15}, "agreement": "The 4 methods with dispersion agree on the sign, and span 0.36 eV, or 29% of r²SCAN+rVV10's value. RPBE, without dispersion, has the same sign as r²SCAN+rVV10."}], "notes": ["With 1 en, 1 of the surface's own F has gone to a new site, and that state's energy includes this, on which the methods can differ much.", "The energies of leaving and removal are to the vacancy at the atom's own site. Adding the energy of healing gives them once its neighbours have moved."], "states": {"about": "All of these are r²SCAN+rVV10's, unless a key names another method. An atom's number is its place in the cell, and a bonded neighbour is any atom within about 1.3 times the sum of the covalent radii. A slab's gap and edges are those of the whole thin slab at its k-points, surface states and underside included, so they aren't the material's own. Where a molecule has no bound empty level, its LUMO is a state of its box. The dipole is the whole cell's, and is positive where its positive end is on top. Numbers differ from state to state. Positions are those of the reacting atom, its ligands and their bonded neighbours, or of the atoms around a vacancy, with the vacuum along +z.", "each": [{"state": "the starting surface", "formula": "Al₄₈F₁₄₄", "bonded_neighbours_Å": {"Al18": "F178 1.66, F65 1.84, F117 1.84, F105 1.85, F104 1.86, F61 1.90"}, "bonds_that_tie_it_to_the_surface_Å": {"Al18": [1.84, 1.84, 1.85, 1.86, 1.9]}, "bader_charges_e": {"Al18": 2.66}, "gap_eV": {"r²SCAN+rVV10": 6.76, "HSE06-D3(BJ)": 8.2}, "band_edges_from_the_vacuum_eV": {"r²SCAN+rVV10": {"highest_filled": -10.18, "lowest_empty": -3.42}, "HSE06-D3(BJ)": {"highest_filled": -11.37, "lowest_empty": -3.17}}, "dipole_e_Å": 0.0, "positions_Å": "Al18 10.82 0.39 14.92; F61 11.07 0.01 13.07; F65 12.62 0.09 15.10; F104 11.20 2.14 14.41; F105 9.06 0.62 14.42; F117 10.52 -1.41 15.13; F178 10.53 0.81 16.50"}, {"state": "the surface with 1 en on its Al atom", "formula": "Al₄₈C₂H₈N₂F₁₄₄", "other_starts_relaxed_by_dft_lie_higher_by_eV": [0.14, 0.24], "bonded_neighbours_Å": {"Al18": "F65 1.76, F104 1.78, F61 1.83, F105 1.84, F117 1.86, N193 1.98"}, "bonds_that_tie_it_to_the_surface_Å": {"Al18": [1.76, 1.78, 1.83, 1.84, 1.86]}, "ligands'_bonds_to_metal_atoms_Å": ["en: N193–Al18 1.98, N196–Al47 1.98"], "rise_from_its_starting_place_Å": -0.08, "bader_charges_e": {"Al18": 2.64, "N193": -1.27, "N196": -1.26, "sum over the ligands": 0.11}, "gap_eV": {"r²SCAN+rVV10": 6.65, "HSE06-D3(BJ)": 7.99}, "band_edges_from_the_vacuum_eV": {"r²SCAN+rVV10": {"highest_filled": -8.82, "lowest_empty": -2.17}, "HSE06-D3(BJ)": {"highest_filled": -9.93, "lowest_empty": -1.93}}, "dipole_e_Å": 1.4, "positions_Å": "Al18 10.88 0.36 14.84; Al47 14.32 0.37 14.68; F61 10.89 -0.09 13.07; F65 12.60 -0.05 14.86; F104 11.15 2.03 14.33; F105 9.05 0.58 14.84; F117 10.53 -1.44 15.22; N193 11.04 0.78 16.76; C194 12.13 0.13 17.58; C195 13.50 0.81 17.53; N196 14.50 0.14 16.64; H197 10.16 0.60 17.24; H198 11.17 1.81 16.81; H199 11.79 0.15 18.62; H200 12.21 -0.92 17.29; H201 13.90 0.81 18.54; H202 13.41 1.86 17.23; H203 15.44 0.47 16.90; H204 14.49 -0.86 16.85"}, {"state": "en", "formula": "C₂H₈N₂", "other_starts_relaxed_by_dft_lie_higher_by_eV": [0.15], "bader_charges_e": {"N4": -1.04}}, {"state": "the surface without its Al atom and 3 F", "formula": "Al₄₇F₁₄₁", "other_starts_relaxed_by_dft_lie_higher_by_eV": [0.15, 0.2, 0.44], "bonded_neighbours_Å": {"F102": "Al17 1.64", "F60": "Al3 1.68", "F101": "Al16 1.64", "F114": "Al28 1.64", "F64": "Al46 1.64", "Al28": "F114 1.64, F96 1.77, F78 1.77, F134 1.78, F180 1.89", "Al16": "F101 1.64, F174 1.75, F99 1.76, F98 1.80, F100 1.91", "Al35": "F90 1.72, F100 1.73, F103 1.73, F145 1.81, F176 1.81"}, "gap_eV": {"r²SCAN+rVV10": 6.41, "HSE06-D3(BJ)": 7.8}, "dipole_e_Å": 0.45, "positions_Å": "Al16 10.98 3.91 14.67; Al28 10.68 -3.07 14.68; Al35 7.49 3.81 14.68; F60 11.13 -0.07 12.99; F64 13.54 -0.17 16.00; F101 11.34 2.49 15.40; F102 8.86 0.47 15.27; F114 10.93 -2.30 16.10"}, {"state": "AlF₃(en)", "formula": "AlC₂H₈N₂F₃", "bonded_neighbours_Å": {"Al1": "F4 1.68, F3 1.68, F2 1.69, N8 2.06, N5 2.20"}, "bader_charges_e": {"Al1": 2.6, "F2": -0.89, "F3": -0.89, "F4": -0.89, "N5": -1.14, "N8": -1.19}, "homo_lumo_gap_eV": {"r²SCAN+rVV10": 6.56, "HSE06-D3(BJ)": 7.14}, "positions_Å": "Al1 7.04 8.49 7.87; F2 6.14 7.37 6.98; F3 6.93 9.92 6.99; F4 6.49 8.28 9.45; N5 8.71 9.52 8.86; C6 9.95 9.27 8.13; C7 9.98 7.78 7.81; N8 8.68 7.45 7.20; H9 8.76 9.23 9.83; H10 8.45 10.50 8.84; H11 9.91 9.84 7.20; H12 10.86 9.56 8.67; H13 10.82 7.52 7.17; H14 10.06 7.21 8.73; H15 8.45 6.46 7.27; H16 8.67 7.66 6.20"}, {"state": "AlF₃", "formula": "AlF₃", "bonded_neighbours_Å": {"Al1": "F4 1.63, F3 1.63, F2 1.63"}, "bader_charges_e": {"Al1": 2.6, "F4": -0.87}}, {"state": "the surface without its Al atom and 3 F, with its other metal atoms free to change sites", "formula": "Al₄₇F₁₄₁", "other_starts_relaxed_by_dft_lie_higher_by_eV": [0.31, 0.48, 0.61, 0.78, 0.84], "bonded_neighbours_Å": {"F64": "Al46 1.63", "Al46": "F64 1.63, F144 1.77, F167 1.80, F103 1.81, F60 1.89", "F103": "Al16 1.78, Al46 1.81", "F60": "Al3 1.78, Al46 1.89", "F115": "Al28 1.64", "Al47": "F173 1.66, F157 1.76, F78 1.77, F164 1.79, F169 1.84", "Al17": "F149 1.77, F105 1.78, F104 1.82, F143 1.90, F136 1.93, F150 1.97", "Al34": "F177 1.63, F175 1.81, F162 1.82, F180 1.83, F149 1.84"}, "gap_eV": {"r²SCAN+rVV10": 6.68, "HSE06-D3(BJ)": 8.1}, "dipole_e_Å": 0.27}]}, "run_times": ["r²SCAN+rVV10 relaxation in our DFT code, with the learned potential PET-MAD choosing the steps, 14 runs (188 to 204 atoms): 61 to 380 s each on 16 vCPUs (AMD EPYC, AMD EPYC 9755, Intel Xeon).", "r²SCAN+rVV10 single point in our DFT code, with a search for lower electronic states, 18 runs (188 to 204 atoms): 74 to 628 s each on 16 vCPUs (AMD EPYC, AMD EPYC 9755, Intel Xeon).", "search for low forms with the learned potential PET-MAD and D3(BJ), 5 runs (188 to 204 atoms): 2,468 to 5,615 s each on 16 vCPUs (AMD EPYC, Intel Xeon).", "search for low forms with the learned potential PET-MAD and D3(BJ) (192 atoms): 3,108 s on 32 vCPUs (Intel Xeon).", "rev-vdW-DF2 single point in our DFT code, with a search for lower electronic states, 4 runs (188 to 204 atoms): 55 to 153 s each on 16 vCPUs (AMD EPYC, AMD EPYC 9755).", "RPBE single point in our DFT code, with a search for lower electronic states, 4 runs (188 to 204 atoms): 40 to 182 s each on 16 vCPUs (AMD EPYC, AMD EPYC 9755, Intel Xeon).", "HSE06-D3(BJ) single point in our DFT code, with a search for lower electronic states (192 atoms): 16 s on one H200.", "ωB97M-V single point in our DFT code, with a search for lower electronic states (192 atoms): 45 s on one H200.", "HSE06-D3(BJ) single point in our DFT code, with a search for lower electronic states, 3 runs (188 to 204 atoms): 20 to 25 s each on one H100.", "ωB97M-V single point in our DFT code, with a search for lower electronic states, 3 runs (188 to 204 atoms): 45 to 52 s each on one H100.", "search for a molecule's low forms with the learned potential OrbMol-v2, 3 runs (4 to 16 atoms): 21 to 38 s each on 8 vCPUs (AMD EPYC, Intel Xeon).", "r²SCAN+rVV10 relaxation of a molecule in our DFT code, with the learned potential OrbMol-v2 choosing the steps, 4 runs (4 to 16 atoms): 13 to 33 s each on 16 vCPUs (AMD EPYC).", "r²SCAN+rVV10 single point of a molecule in our DFT code, with a search for lower electronic states, 7 runs (4 to 16 atoms): 29 to 108 s each on 8 vCPUs (AMD EPYC, AMD EPYC 9755, Intel Xeon).", "rev-vdW-DF2 single point of a molecule in our DFT code, with a search for lower electronic states, 3 runs (4 to 16 atoms): 18 to 65 s each on 8 vCPUs (AMD EPYC, Intel Xeon).", "RPBE single point of a molecule in our DFT code, with a search for lower electronic states, 3 runs (4 to 16 atoms): 10 to 38 s each on 8 vCPUs (AMD EPYC, Intel Xeon).", "HSE06-D3(BJ) single point of a molecule in our DFT code, with a search for lower electronic states, 2 runs (4 to 12 atoms): 20 to 32 s each on 8 vCPUs (AMD EPYC).", "ωB97M-V single point of a molecule in our DFT code, with a search for lower electronic states, 2 runs (4 to 12 atoms): 63 to 86 s each on 8 vCPUs (AMD EPYC).", "HSE06-D3(BJ) single point of a molecule in our DFT code, with a search for lower electronic states (16 atoms): 13 s on one H100.", "ωB97M-V single point of a molecule in our DFT code, with a search for lower electronic states (16 atoms): 17 s on one H100.", "r²SCAN+rVV10 single point of the bulk crystal in our DFT code, with a search for lower electronic states (8 atoms): 4 s on 16 vCPUs (AMD EPYC).", "rev-vdW-DF2 single point of the bulk crystal in our DFT code, with a search for lower electronic states (8 atoms): 4 s on 16 vCPUs (AMD EPYC).", "RPBE single point of the bulk crystal in our DFT code, with a search for lower electronic states (8 atoms): 3 s on 16 vCPUs (AMD EPYC).", "HSE06-D3(BJ) single point of the bulk crystal in our DFT code, with a search for lower electronic states (8 atoms): 42 s on 16 vCPUs (AMD EPYC).", "ωB97M-V single point of the bulk crystal in our DFT code, with a search for lower electronic states (8 atoms): 23 s on one H200."]}